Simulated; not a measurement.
{"series": "recombinative desorption, as the site's atoms change (reaction: H* + H* → H₂(g); crystal: Ge; face: (111); cover of the other sites: H; site: two neighbouring top atoms)", "what_changes": "the site's atoms", "about": "These values are gathered from the members' own records, and the series may have further members that aren't given here. A pair of members is compared in the methods that have both. The methods disagree on it if two put it in opposite orders, each by more than any stated margin, and it's otherwise too close to tell if one is within that margin. Signs are counted likewise. A percentage is null where the mean size is within the margin. Agreement between methods doesn't show that they're right.", "quantities": [{"quantity": "the barrier from the lowest earlier minimum on the surface to the saddle, in eV", "methods_and_checks": ["Plane-wave PAW DFT on slabs in the DFT code, with no zero-point terms. A learned potential proposed the structures, r²SCAN+rVV10 converged them, and any other method is a single point on those. This sort of step missed our check against measurements. Against 6 measured barriers to the desorption of H₂ from Si, Ge and diamond, and of HCl and HBr from Ge, with zero-point terms added and the lowest of our mechanisms for each, r²SCAN+rVV10 was off by 0.33 eV on average (15% of their mean size), and too high in 4. On the same structures the error was 0.34 eV (15%) in HSE06-D3(BJ), 0.43 eV (19%) in rev-vdW-DF2, 0.49 eV (21%) in RPBE. Of 8 differences over 0.3 eV between those cases, r²SCAN+rVV10 had the right sign in 8, and was off by 0.63 eV (39%) on average. Most of the references rest on desorption peaks with an assumed prefactor, and are uncertain by about 15%. The largest misses, on diamond, are each for one mechanism. RPBE has no dispersion term, so can put a state that dispersion binds, as it does a large adsorbed molecule, far too high. The methods' agreement is therefore also counted without it."], "members": [{"member": "at two neighbouring top atoms (Ge–H and Ge–H)", "r²SCAN+rVV10": 1.77, "HSE06-D3(BJ)": 1.86, "rev-vdW-DF2": 1.44, "RPBE": 1.52}, {"member": "at two neighbouring top atoms (Ge–H and Sn–H)", "r²SCAN+rVV10": 1.43, "HSE06-D3(BJ)": 1.59, "rev-vdW-DF2": 1.15, "RPBE": 1.23}], "agreement": {"margin": 0.03, "all methods but RPBE": {"on_each_member's_sign": {"agree": 2, "disagree": 0}, "on_each_pair's_order": {"agree": 1, "disagree": 0}}, "all methods": {"on_each_member's_sign": {"agree": 2, "disagree": 0}, "on_each_pair's_order": {"agree": 1, "disagree": 0}}, "HSE06-D3(BJ) against r²SCAN+rVV10": {"on_each_member's_sign": {"agree": 2, "disagree": 0}, "on_each_pair's_order": {"agree": 1, "disagree": 0}, "mean_difference": 0.125, "mean_absolute_difference_as_percent_of_the_mean_size": 7.8, "mean_absolute_difference_in_changes_between_members_as_percent_of_their_mean_size": 20.6}, "rev-vdW-DF2 against r²SCAN+rVV10": {"on_each_member's_sign": {"agree": 2, "disagree": 0}, "on_each_pair's_order": {"agree": 1, "disagree": 0}, "mean_difference": -0.305, "mean_absolute_difference_as_percent_of_the_mean_size": 19.1, "mean_absolute_difference_in_changes_between_members_as_percent_of_their_mean_size": 14.7}, "RPBE against r²SCAN+rVV10": {"on_each_member's_sign": {"agree": 2, "disagree": 0}, "on_each_pair's_order": {"agree": 1, "disagree": 0}, "mean_difference": -0.225, "mean_absolute_difference_as_percent_of_the_mean_size": 14.1, "mean_absolute_difference_in_changes_between_members_as_percent_of_their_mean_size": 14.7}}}, {"quantity": "the largest rise on the whole way from the reactants to the products, any desorption included, in eV", "methods_and_checks": ["Plane-wave PAW DFT on slabs in the DFT code, with no zero-point terms. A learned potential proposed the structures, r²SCAN+rVV10 converged them, and any other method is a single point on those. This sort of step missed our check against measurements. Against 6 measured barriers to the desorption of H₂ from Si, Ge and diamond, and of HCl and HBr from Ge, with zero-point terms added and the lowest of our mechanisms for each, r²SCAN+rVV10 was off by 0.33 eV on average (15% of their mean size), and too high in 4. On the same structures the error was 0.34 eV (15%) in HSE06-D3(BJ), 0.43 eV (19%) in rev-vdW-DF2, 0.49 eV (21%) in RPBE. Of 8 differences over 0.3 eV between those cases, r²SCAN+rVV10 had the right sign in 8, and was off by 0.63 eV (39%) on average. Most of the references rest on desorption peaks with an assumed prefactor, and are uncertain by about 15%. The largest misses, on diamond, are each for one mechanism. RPBE has no dispersion term, so can put a state that dispersion binds, as it does a large adsorbed molecule, far too high. The methods' agreement is therefore also counted without it."], "members": [{"member": "at two neighbouring top atoms (Ge–H and Ge–H)", "r²SCAN+rVV10": 1.77, "HSE06-D3(BJ)": 1.86, "rev-vdW-DF2": 1.44, "RPBE": 1.52}, {"member": "at two neighbouring top atoms (Ge–H and Sn–H)", "r²SCAN+rVV10": 1.43, "HSE06-D3(BJ)": 1.59, "rev-vdW-DF2": 1.15, "RPBE": 1.23}], "agreement": {"margin": 0.03, "all methods but RPBE": {"on_each_member's_sign": {"agree": 2, "disagree": 0}, "on_each_pair's_order": {"agree": 1, "disagree": 0}}, "all methods": {"on_each_member's_sign": {"agree": 2, "disagree": 0}, "on_each_pair's_order": {"agree": 1, "disagree": 0}}, "HSE06-D3(BJ) against r²SCAN+rVV10": {"on_each_member's_sign": {"agree": 2, "disagree": 0}, "on_each_pair's_order": {"agree": 1, "disagree": 0}, "mean_difference": 0.125, "mean_absolute_difference_as_percent_of_the_mean_size": 7.8, "mean_absolute_difference_in_changes_between_members_as_percent_of_their_mean_size": 20.6}, "rev-vdW-DF2 against r²SCAN+rVV10": {"on_each_member's_sign": {"agree": 2, "disagree": 0}, "on_each_pair's_order": {"agree": 1, "disagree": 0}, "mean_difference": -0.305, "mean_absolute_difference_as_percent_of_the_mean_size": 19.1, "mean_absolute_difference_in_changes_between_members_as_percent_of_their_mean_size": 14.7}, "RPBE against r²SCAN+rVV10": {"on_each_member's_sign": {"agree": 2, "disagree": 0}, "on_each_pair's_order": {"agree": 1, "disagree": 0}, "mean_difference": -0.225, "mean_absolute_difference_as_percent_of_the_mean_size": 14.1, "mean_absolute_difference_in_changes_between_members_as_percent_of_their_mean_size": 14.7}}}, {"quantity": "the reaction energy, in eV", "methods_and_checks": ["Plane-wave PAW DFT on slabs in the DFT code, with no zero-point terms. A learned potential proposed the structures, r²SCAN+rVV10 converged them, and any other method is a single point on those. This sort of step missed our check against measurements. Against 6 measured barriers to the desorption of H₂ from Si, Ge and diamond, and of HCl and HBr from Ge, with zero-point terms added and the lowest of our mechanisms for each, r²SCAN+rVV10 was off by 0.33 eV on average (15% of their mean size), and too high in 4. On the same structures the error was 0.34 eV (15%) in HSE06-D3(BJ), 0.43 eV (19%) in rev-vdW-DF2, 0.49 eV (21%) in RPBE. Of 8 differences over 0.3 eV between those cases, r²SCAN+rVV10 had the right sign in 8, and was off by 0.63 eV (39%) on average. Most of the references rest on desorption peaks with an assumed prefactor, and are uncertain by about 15%. The largest misses, on diamond, are each for one mechanism. RPBE has no dispersion term, so can put a state that dispersion binds, as it does a large adsorbed molecule, far too high. The methods' agreement is therefore also counted without it."], "members": [{"member": "at two neighbouring top atoms (Ge–H and Ge–H)", "r²SCAN+rVV10": 1.65, "HSE06-D3(BJ)": 1.7, "rev-vdW-DF2": 1.17, "RPBE": 1.07}, {"member": "at two neighbouring top atoms (Ge–H and Sn–H)", "r²SCAN+rVV10": 1.21, "HSE06-D3(BJ)": 1.28, "rev-vdW-DF2": 0.74, "RPBE": 0.63}], "agreement": {"margin": 0.03, "all methods but RPBE": {"on_each_member's_sign": {"agree": 2, "disagree": 0}, "on_each_pair's_order": {"agree": 1, "disagree": 0}}, "all methods": {"on_each_member's_sign": {"agree": 2, "disagree": 0}, "on_each_pair's_order": {"agree": 1, "disagree": 0}}, "HSE06-D3(BJ) against r²SCAN+rVV10": {"on_each_member's_sign": {"agree": 2, "disagree": 0}, "on_each_pair's_order": {"agree": 1, "disagree": 0}, "mean_difference": 0.06, "mean_absolute_difference_as_percent_of_the_mean_size": 4.2, "mean_absolute_difference_in_changes_between_members_as_percent_of_their_mean_size": 4.5}, "rev-vdW-DF2 against r²SCAN+rVV10": {"on_each_member's_sign": {"agree": 2, "disagree": 0}, "on_each_pair's_order": {"agree": 1, "disagree": 0}, "mean_difference": -0.475, "mean_absolute_difference_as_percent_of_the_mean_size": 33.2, "mean_absolute_difference_in_changes_between_members_as_percent_of_their_mean_size": 2.3}, "RPBE against r²SCAN+rVV10": {"on_each_member's_sign": {"agree": 2, "disagree": 0}, "on_each_pair's_order": {"agree": 1, "disagree": 0}, "mean_difference": -0.58, "mean_absolute_difference_as_percent_of_the_mean_size": 40.6, "mean_absolute_difference_in_changes_between_members_as_percent_of_their_mean_size": 0.0}}}]}